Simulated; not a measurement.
{"material": "Ca", "structure_type": "space group Im-3m", "space_group": "Im-3m (229)", "method": "Plane-wave PAW DFT, on a perfect, fully ordered crystal. r²SCAN, PBEsol and RPBE each relaxed it at 0 K within its space group, and searched its primitive cell for a lower electronic or magnetic state. Each keeps its own lattice. The main method is r²SCAN, whose lattice and moments any further method takes, with no such search. Spin–orbit coupling is left out unless it's named. The linearised Boltzmann equation was solved with harmonic phonons and their couplings from density-functional perturbation theory. It leaves out thermal expansion, anharmonicity, defects, and scattering by other electrons or by spins. A mean resistivity is that of the mean conductivity. A mean free path is the Fermi surface's ρλ over the resistivity, unless it's weighted by the current.", "lab_check": "This method passed its lab check on elemental metals. At room temperature the main method differed from the measured phonon-limited resistivities of 7 nonmagnetic cubic metals by 8% on average (6 too low), and gave no value for one hexagonal one. In the one magnet, whose scattering by spins it leaves out, it was 55% too low. It differed from less certain values for Ru by 13% on average (all too low).", "conventional_cell_by_method": {"r²SCAN": {"a_A": 4.4239}, "PBEsol": {"a_A": 4.3241}, "RPBE": {"a_A": 4.4644}}, "primitive_cell_in_r²SCAN": {"vectors_A": [[-2.212, 2.212, 2.212], [2.212, -2.212, 2.212], [2.212, 2.212, -2.212]], "fractional_sites": [["Ca", 0.0, 0.0, 0.0]]}, "doubts": ["Some of these results are doubtful; see the notes after them."], "by_method": {"r²SCAN": {"resistivity_uohm_cm": {"673 K": 19.0}}}, "no_result_at_295_K": {"r²SCAN": "Its harmonic phonons have imaginary modes, of up to 0.75i meV, beside which the resistivity has no converged value. With any such modes left out, the bulk's mean came to 9.2 µΩ cm at 295 K, which may be far off.", "PBEsol": "Its harmonic phonons have imaginary modes, of up to 0.94i meV, beside which the resistivity has no converged value. With any such modes left out, the bulk's mean came to 20.5 µΩ cm at 295 K, which may be far off.", "RPBE": "Its harmonic phonons have imaginary modes, of up to 0.83i meV, beside which the resistivity has no converged value. With any such modes left out, the bulk's mean came to 13.1 µΩ cm at 295 K, which may be far off."}, "no_result_at_373_K": {"r²SCAN": "Its harmonic phonons have imaginary modes, of up to 0.65i meV, beside which the resistivity has no converged value. With any such modes left out, the bulk's mean came to 11.7 µΩ cm at 373 K, which may be far off.", "PBEsol": "Its harmonic phonons have imaginary modes, of up to 0.85i meV, beside which the resistivity has no converged value. With any such modes left out, the bulk's mean came to 23.5 µΩ cm at 373 K, which may be far off.", "RPBE": "Its harmonic phonons have imaginary modes, of up to 0.77i meV, beside which the resistivity has no converged value. With any such modes left out, the bulk's mean came to 15.9 µΩ cm at 373 K, which may be far off."}, "no_result_at_673_K": {"PBEsol": "Its harmonic phonons have imaginary modes, of up to 0.53i meV, beside which the resistivity has no converged value. With any such modes left out, the bulk's mean came to 29.6 µΩ cm at 673 K, which may be far off.", "RPBE": "Its harmonic phonons have imaginary modes, of up to 0.44i meV, beside which the resistivity has no converged value. With any such modes left out, the bulk's mean came to 22.3 µΩ cm at 673 K, which may be far off."}, "notes_on_the_results": {"doubts": ["In r²SCAN the search found a spin-polarised state 12 meV an atom lower, with next to no net moment on any atom. It wasn't taken, so the values are those of the state without spin. r²SCAN tends to overstate metals' magnetism, so the real crystal may have no such state.", "Its lattice has imaginary harmonic phonons at 295 K in r²SCAN, PBEsol and RPBE, of up to 0.94i meV. Whether the real crystal keeps this structure wasn't calculated."]}, "run_times": ["r²SCAN relaxation of the crystal, with a search for lower electronic states, in the DFT code (1 atoms): 53 s on 32 vCPUs (AMD EPYC).", "PBEsol relaxation of the crystal, with a search for lower electronic states, in the DFT code (1 atoms): 9 s on 32 vCPUs (AMD EPYC).", "RPBE relaxation of the crystal, with a search for lower electronic states, in the DFT code (1 atoms): 8 s on 32 vCPUs (AMD EPYC).", "r²SCAN phonons and phonon-limited resistivity, in the DFT code, 3 runs (1 atoms): 25 to 59 s each on one H100.", "PBEsol phonons and phonon-limited resistivity, in the DFT code, 2 runs (1 atoms): 27 to 29 s each on one H100.", "RPBE phonons and phonon-limited resistivity, in the DFT code, 2 runs (1 atoms): 27 to 45 s each on one H100."]}